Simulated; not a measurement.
{"formula": "Ti5Si3", "space_group": "P6_3/mcm", "property": "surface energy and work function", "of": {"face": "(1 0 -1 0)", "termination": "Si, with Ti at 0.38 Å beneath it as cut"}, "method": {"name": "r²SCAN on a slab", "program": "dft", "known_error": "In our r²SCAN tests, work functions were 0.2 eV too low on average and up to 0.7 (37 faces of 16 crystals), and five elements' mean surface energies within 21% of measurement; compounds' are untested."}, "notes": ["The surface stress is rough: in our test on one face of a metal, it went from 0.8 to 1.9 N/m with the mesh and the thickness.", "The cut breaks 31.5 Ti–Si (2.63 to 2.66 Å) and 21.0 Ti–Ti (3.12 Å) bonds per nm², for the two new faces together.", "The slab is bare and stoichiometric. A learned potential (PET-OMat) chose its cut and starting positions, from which r²SCAN relaxed it. A reconstruction may have been missed, and no other thickness was tried."], "structure": {"cell": {"a": 7.446, "c": 5.109}, "sites": [["Ti", "4d", "1/3", "2/3", 0], ["Ti", "6g", 0.2505, 0, 0.25], ["Si", "6g", 0.608, 0, 0.25]], "relaxed_in": "r²SCAN", "starting_structure": "a measured one from the Crystallography Open Database", "slab": {"atoms": 32, "thickness_A": 12.9, "surface_cell": {"a": 5.11, "b": 7.45, "gamma": 90.0}}}, "values": {"surface_energy_J_per_m2": 2.28, "work_function_eV": 4.59, "tensile_surface_stress_averaged_over_directions_N_per_m": 3.2, "outer_atoms_move_out_from_slab_middle_A": {"Si": -0.01}}, "measured": ["Measured on Ti5Si3 (P63/mcm): work function 3.71 eV."], "ground_state": {"method": "r²SCAN", "program": "dft", "energy_above_hull_meV_per_atom": 0, "magnetic_order": "none"}, "run_times": {"this_property": ["The learned potential PET-OMat, first guess at the structure, which DFT may not use (16 atoms): 11 s on 4 vCPUs (AMD EPYC).", "The learned potential PET-OMat, screening and relaxations of candidate slabs, 3 runs (at most 112 atoms): from 34 s (1 face) to 92 s (11 faces) on 16 vCPUs (AMD EPYC), summing to 2.7 min.", "r²SCAN relaxation in a fixed cell, 5 runs (cell with vacuum): from 66 s (32 atoms, 25 k-points, 4 steps) to 10 min (48 atoms, 20 k-points, 5 steps) on 16 vCPUs, summing to 21 min.", "r²SCAN single point, 8 runs: from 12 s (16 atoms, 832 k-points) to 99 s (48 atoms, 48 k-points, cell with vacuum) on 16 vCPUs, summing to 7.3 min.", "Together these used 8.3 vCPU-hours.", "These runs were for 5 cuts of its faces together."]}}